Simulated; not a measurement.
{"formula": "C14H14CuN8O12", "space_group": "P-1", "property": "electric field gradients and quadrupole couplings", "method": {"name": "r²SCAN+rVV10", "program": "dft", "known_error": "In our tests on 74 crystals, none a known magnet or with a U, 83 quadrupole couplings lay typically 10% from the measured ones, but small ones can be far off, and in four salts with nearly degenerate d orbitals Fe's Mössbauer splittings were mostly 1.6 to 3 times too large."}, "notes": ["The gradients are for atoms at rest. Vzz is the tensor's principal value of largest size. A coupling is the size of eQVzz/h, for the isotope's tabulated quadrupole moment Q (Stone, IAEA, INDC(NDS)-0833, 2021). A site's number counts its element's sites in the structure's order.", "The gradients are those of the magnetic state, whose order, uneven filling of the orbitals or slight distortion can give a site a gradient or an asymmetry that the structure's symmetry forbids. Where it makes a site's atoms differ, the largest is given. An NQR line leaves out the hyperfine field of that order, which would split it.", "Our tests had no ²H, and no ¹⁴N in a molecule. Where water or a CH₃, NH₃ or NH₄ group turns, a measured coupling is an average, and can be far smaller.", "The remaining notes are on the crystal's structure and ground state.", "Without a U, the gap in r²SCAN+rVV10 of a compound with moments on an open d shell can be several times too narrow.", "r²SCAN+rVV10 can choose the wrong magnetic order, or give one to a crystal that really has none."], "caution": "Some of these results are doubtful; see the notes after them.", "structure": {"cell": {"a": 6.998, "b": 7.925, "c": 8.911, "alpha": 71.21, "beta": 80.53, "gamma": 86.91}, "sites": [["Cu", "1a", 0, 0, 0], ["C", "2i", 0.1667, 0.7489, 0.8427], ["C", "2i", 0.1646, 0.18, 0.5606], ["C", "2i", 0.1758, 0.0036, 0.655], ["C", "2i", 0.2332, 0.2159, 0.3975], ["C", "2i", 0.2539, 0.8736, 0.5841], ["C", "2i", 0.3119, 0.0876, 0.327], ["C", "2i", 0.324, 0.9126, 0.4216], ["O", "2i", 0.1424, 0.5099, 0.352], ["O", "2i", 0.1601, 0.3001, 0.8782], ["O", "2i", 0.1832, 0.8511, 0.1366], ["O", "2i", 0.276, 0.4307, 0.1481], ["O", "2i", 0.4232, 0.1483, 0.9219], ["O", "2i", 0.4329, 0.3978, 0.7257], ["N", "2i", 0.1232, 0.919, 0.8186], ["N", "2i", 0.2171, 0.3967, 0.2922], ["N", "2i", 0.2434, 0.7154, 0.7064], ["N", "2i", 0.3389, 0.2825, 0.8425], ["H", "2i", 0.1069, 0.2854, 0.6074], ["H", "2i", 0.1456, 0.6457, 0.9576], ["H", "2i", 0.1562, 0.7263, 0.2001], ["H", "2i", 0.298, 0.593, 0.7009], ["H", "2i", 0.3243, 0.8611, 0.1022], ["H", "2i", 0.3593, 0.1268, 0.1987], ["H", "2i", 0.383, 0.8094, 0.3719]], "relaxed_in": "r²SCAN+rVV10", "starting_structure": "a measured one from the Crystallography Open Database"}, "values": {"sites": {"Cu": {"Vzz_1e21_V_per_m2": -12.8, "asymmetry": 0.1, "Vzz_axis": "at 87° to its shortest bond (to N)", "isotope": "63Cu", "quadrupole_coupling_size_MHz": 68.0, "highest_NQR_line_MHz": 34.0}, "C1": {"Vzz_1e21_V_per_m2": -2.94, "asymmetry": 0.65}, "C2": {"Vzz_1e21_V_per_m2": 2.94, "asymmetry": 0.33}, "C3": {"Vzz_1e21_V_per_m2": -2.14, "asymmetry": 0.11}, "C4": {"Vzz_1e21_V_per_m2": 2.76, "asymmetry": 0.97}, "C5": {"Vzz_1e21_V_per_m2": -2.77, "asymmetry": 0.26}, "C6": {"Vzz_1e21_V_per_m2": 3.04, "asymmetry": 0.42}, "C7": {"Vzz_1e21_V_per_m2": 2.58, "asymmetry": 0.35}, "O1": {"Vzz_1e21_V_per_m2": -20.5, "asymmetry": 0.85, "isotope": "17O", "quadrupole_coupling_size_MHz": 12.7, "highest_NQR_line_MHz": 3.44}, "O2": {"Vzz_1e21_V_per_m2": 21.3, "asymmetry": 0.84, "isotope": "17O", "quadrupole_coupling_size_MHz": 13.2, "highest_NQR_line_MHz": 3.58}, "O3": {"Vzz_1e21_V_per_m2": -15.0, "asymmetry": 0.48, "isotope": "17O", "quadrupole_coupling_size_MHz": 9.28, "highest_NQR_line_MHz": 2.67}, "O4": {"Vzz_1e21_V_per_m2": -22.0, "asymmetry": 0.69, "isotope": "17O", "quadrupole_coupling_size_MHz": 13.6, "highest_NQR_line_MHz": 3.79}, "O5": {"Vzz_1e21_V_per_m2": 21.3, "asymmetry": 0.81, "isotope": "17O", "quadrupole_coupling_size_MHz": 13.2, "highest_NQR_line_MHz": 3.59}, "O6": {"Vzz_1e21_V_per_m2": 21.5, "asymmetry": 0.78, "isotope": "17O", "quadrupole_coupling_size_MHz": 13.3, "highest_NQR_line_MHz": 3.65}, "N1": {"Vzz_1e21_V_per_m2": 4.13, "asymmetry": 0.86, "isotope": "14N", "quadrupole_coupling_size_MHz": 2.04, "highest_NQR_line_MHz": 1.97}, "N2": {"Vzz_1e21_V_per_m2": -2.6, "asymmetry": 0.18, "isotope": "14N", "quadrupole_coupling_size_MHz": 1.29, "highest_NQR_line_MHz": 1.02}, "N3": {"Vzz_1e21_V_per_m2": -4.17, "asymmetry": 0.68, "isotope": "14N", "quadrupole_coupling_size_MHz": 2.06, "highest_NQR_line_MHz": 1.89}, "N4": {"Vzz_1e21_V_per_m2": -0.28, "asymmetry": 0.39, "isotope": "14N", "quadrupole_coupling_size_MHz": 0.139, "highest_NQR_line_MHz": 0.118}, "H1": {"Vzz_1e21_V_per_m2": 2.84, "asymmetry": 0.04, "isotope": "2H", "quadrupole_coupling_size_MHz": 0.196, "highest_NQR_line_MHz": 0.149}, "H2": {"Vzz_1e21_V_per_m2": 2.77, "asymmetry": 0.09, "isotope": "2H", "quadrupole_coupling_size_MHz": 0.192, "highest_NQR_line_MHz": 0.148}, "H3": {"Vzz_1e21_V_per_m2": 3.48, "asymmetry": 0.13, "isotope": "2H", "quadrupole_coupling_size_MHz": 0.24, "highest_NQR_line_MHz": 0.188}, "H4": {"Vzz_1e21_V_per_m2": 2.55, "asymmetry": 0.19, "isotope": "2H", "quadrupole_coupling_size_MHz": 0.176, "highest_NQR_line_MHz": 0.141}, "H5": {"Vzz_1e21_V_per_m2": 3.27, "asymmetry": 0.12, "isotope": "2H", "quadrupole_coupling_size_MHz": 0.226, "highest_NQR_line_MHz": 0.176}, "H6": {"Vzz_1e21_V_per_m2": 2.78, "asymmetry": 0.05, "isotope": "2H", "quadrupole_coupling_size_MHz": 0.192, "highest_NQR_line_MHz": 0.147}, "H7": {"Vzz_1e21_V_per_m2": 2.78, "asymmetry": 0.06, "isotope": "2H", "quadrupole_coupling_size_MHz": 0.192, "highest_NQR_line_MHz": 0.147}}}, "ground_state": {"method": "r²SCAN+rVV10", "program": "dft", "energy_above_hull_meV_per_atom": 437, "magnetic_order": "ferromagnetic", "kind_of_order_is_decided_in_this_method": false}, "notes_on_the_results": {"notes": ["By Löwdin's projections, Cu's d orbitals hold 9.26 electrons, and dxy + dx²−y² − (dxz + dyz)/2 − dz² is −0.64, with z along the axis of Vzz. These counts move charge from anions to cations, so they compare only between sites with like neighbours, and to about 0.03 electron. A positive imbalance makes Vzz more positive, but uneven p orbitals, which aren't counted, often outweigh it.", "Where the asymmetry is near 1, Vzz's sign and axis say little.", "The remaining notes are on the crystal's structure and ground state.", "Its volume ends 7% smaller than in the measured structure from which it began. The calculation leaves out thermal and zero-point expansion.", "The magnetic order is undecided, since the lowest states are too close to rank with confidence."]}, "run_times": {"this_property": ["r²SCAN+rVV10 single point with electric field gradients (49 atoms, 96 k-points, spin-polarised): 3.4 min on 16 vCPUs (Intel Xeon).", "r²SCAN+rVV10 single point (49 atoms, 96 k-points, spin-polarised): 3.3 min on 16 vCPUs (Intel Xeon).", "Together these used 1.8 vCPU-hours."]}}